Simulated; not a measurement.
{"formula": "NiRhPd", "space_group": "Pmm2", "property": "magnetocrystalline anisotropy and orbital moments", "method": {"name": "r²SCAN with spin–orbit coupling, in the projected form, by second variation, summed by tetrahedra", "program": "dft", "known_error": "On 20 ferromagnetic metals in our tests, given their measured structures and orders, it had the measured easy direction for 16 and the anisotropy constant within a factor of two for 10, but another order can reverse its sign. r²SCAN has no unique form for spins that can tilt. On 60 random magnets with small cells, in the DFT code but with smearing, older PAW data and coarser k-meshes, the spin–orbit part in its multicollinear form, which we trust less, differed from the projected form's by a median of 21%, and had the other sign for 6. In the projected form, second variation came within 10% of self-consistent runs for 56 of the 58 of those that had both."}, "notes": ["The anisotropy field is 2K/M, the magnetic hardness is √(K/μ₀M²), and the bound on the energy product is for a coercivity as large as that field.", "The anisotropy is for 0 K, and includes the dipolar energy. We haven't tested the orbital moments against measurements.", "An element's sites are numbered as they come in the structure.", "The remaining notes are on the crystal's structure and ground state.", "r²SCAN can give a metal moments that are too large, or that the real one lacks, and can choose the wrong order."], "caution": "The crystal's structure or ground state is in some doubt; see the notes after the results.", "structure": {"cell": {"a": 2.683, "b": 3.717, "c": 8.007}, "sites": [["Ni", "1a", 0, 0, 0], ["Ni", "1d", 0.5, 0.5, 0.1566], ["Rh", "1a", 0, 0, 0.3081], ["Rh", "1d", 0.5, 0.5, 0.475], ["Pd", "1a", 0, 0, 0.6584], ["Pd", "1d", 0.5, 0.5, 0.8425]], "relaxed_in": "r²SCAN", "starting_structure": "a calculated one from the Alexandria database"}, "values": {"anisotropy_constant_MJ_per_m3": 0.46, "anisotropy_energy_meV_per_magnetic_atom": 0.058, "easy_axis": "c", "hard_axis": "b", "direction_is_clear_of_the_k_point_error": true, "anisotropy_field_T": 2.1, "magnetic_hardness_parameter": 1.39, "bound_on_the_energy_product_kJ_per_m3": 60, "spin_magnetisation_T": 0.55, "orbital_moments_μB": {"spins along c": {"Ni1": 0.078, "Ni2": 0.064, "Rh1": 0.042, "Rh2": 0.036, "Pd1": 0.021, "Pd2": 0.03}, "spins along a": {"Ni1": 0.072, "Ni2": 0.056, "Rh1": 0.05, "Rh2": 0.034, "Pd1": 0.017, "Pd2": 0.035}}}, "ground_state": {"method": "r²SCAN", "program": "dft", "energy_above_hull_meV_per_atom": 62, "magnetic_order": "ferromagnetic"}, "notes_on_the_results": {"notes": ["Spin–orbit coupling is added to the collinear state by second variation. In r²SCAN the spin moments within atomic spheres are Ni1 1.08, Ni2 0.94, Rh1 0.77, Rh2 0.62, Pd1 0.24, Pd2 0.31 μB. The magnetic atoms are taken to be those of Ni1, Ni2, Rh1 and Rh2.", "The easiest direction is c. Spins along a cost 0.058 meV per magnetic atom more, and along b, the hardest, 0.075. The barrier between the first two is K = 0.46 MJ/m³, to within about 0.12 from the k-points and how they are summed.", "In meV per magnetic atom, the energy along a less that along c is made of +0.075 from spin–orbit coupling in second variation with smearing, −0.015 from removing the smearing and −0.003 from the dipolar fields between the atoms (without a sample's shape). Half the change in each element's spin–orbit energy is Ni −0.011, Rh +0.050, Pd +0.039. That splits what two elements cause together equally between them, and would add up to the first part if second order were exact.", "Orbital moments are means over a site's atoms, projected on orthogonalised (Löwdin) atomic orbitals, in second variation, and positive where parallel to the atom's spin.", "The dipolar part is summed over the spin density of the run without spin–orbit coupling. It leaves out each atom's field on itself, taking an atom to be all the points that lie nearest to it. With touching spheres as the atoms, it would be −0.002 meV per magnetic atom, in place of −0.003.", "In its projected form, r²SCAN sees the spin density only along the direction that is being tested, so a tilt of the spins away from that direction has no exchange field.", "The finest k-mesh has 13,824 points. The directions' energies are summed on it by tetrahedra, which have no smearing but converge more slowly with the k-mesh. The density, the spin and orbital moments and the elements' shares have a Gaussian smearing of 0.1 eV. The PAW data and the cutoff, of 528 eV, are the defaults of the DFT code.", "The remaining notes are on the crystal's structure and ground state.", "The ground state leaves out spin–orbit coupling, which is strong on Rh, and can change or remove the moments, and with them the order and any gap."]}, "run_times": {"this_property": ["r²SCAN single point (6 atoms, 512 k-points, spin-polarised): 58 s on 4 vCPUs (Intel Xeon).", "NumPy and SciPy, dipolar sum over the spin density: 4 s on 4 vCPUs (Intel Xeon).", "r²SCAN single point with force-theorem magnetic anisotropy, continued from the converged state, 2 runs (6 atoms, 512 k-points, spin-polarised): 6.7 min (4,096-point k-mesh for the non-self-consistent bands) and 13 min (13,824-point k-mesh for the non-self-consistent bands) on 4 vCPUs (Intel Xeon).", "Together these used 84 vCPU-minutes."]}}